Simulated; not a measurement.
{"material": "GaN with Zn on 8.33% of the cation sites and Si on 8.33% of the cation sites, stress-free", "series": ["Wurtzites with 4 Zn on cation sites and 4 Si on cation sites, in a cell of 48 formula units, stress-free: the host changes", "GaN with 4 X on cation sites and 4 Si on cation sites, in a cell of 48 formula units, stress-free: the element X changes", "GaN with 4 Zn on cation sites and 4 X on cation sites, in a cell of 48 formula units, stress-free: the element X changes", "GaN with n Zn on cation sites and n Si on cation sites, in a cell of 48 formula units, stress-free: the number n changes"], "method": "Plane-wave PAW DFT in our DFT code, with static nuclei, in a neutral periodic cell of 48 formula units, Ga40Zn4Si4N48. Structures were searched with the learned potential PET-MAD, which also proposed the steps, and relaxed on r²SCAN+rVV10's forces at the k-point (¼, ¼, ¼). Values in r²SCAN, PBEsol and LDA are each relaxed again in that functional, on its own lattice, and HSE06's are single points on the r²SCAN+rVV10 structures. Energies, gaps and charges are taken on four k-points that include Γ, after a search for lower electronic states, which also tries spin in the main method, and in the others if the gap is narrow. A gap is between the last filled and the first empty level there, a defect's included. The smooth cutoff is centred at 570 eV, or 510 eV in HSE06. The cell's size and c/a are free, and it keeps its hexagonal or cubic shape. The cations are in one fixed quasi-random arrangement. Coordinations are Hoppe's effective ones, with their weighted bond lengths. The layered structure is the wurtzite's own cell, relaxed with each column's mean buckling held at zero, so it needn't be a minimum. Rock salt and zinc blende have a quasi-random arrangement of their own. Two cells' levels are lined up by the mean electrostatic potential at their N atoms. There is no vibrational, surface or interface energy.", "known_errors": ["The checks against measurements give mean differences, for r²SCAN+rVV10 unless another method is named. Our marks were set beforehand. A value's is in brackets, and changes between compositions or stresses have to be within 50% of their size, with 80% going the right way.", "The lattice constant a, against AlScN and GaScN films: 0.8% off on 13 values (mark 1%); the changes are 31% off; 9 of 9 go the right way. This met our marks.", "The ratio c/a, against AlScN, AlBN, GaScN and ZnMgO films: 0.9% off on 20 values (mark 1.5%); the changes are 33% off; 12 of 12 go the right way. This met our marks.", "The HSE06 gap, against AlScN, AlBN, AlYN and ZnMgO films: 12% off on 13 values (mark 10%); the changes are 39% off; 7 of 8 go the right way. This missed our marks.", "The dopant's share past which rock salt is lower than wurtzite, against where it first appears in films: 33% off on 4 values (mark 25%). This missed our marks. It's 49% against 35 to 40% in AlScN, 37% against 58% in ZnMgO, and 19% against 30% in AlCrN.", "Other dopants weren't checked, nor the effects of vacancies or strain.", "VASP's r²SCAN+rVV10 differs by 1% on 7 energies (of 339 meV per formula unit on average).", "In undoped crystals, on 33 energies (of 350 meV per formula unit on average), the differences from the RPA are 3% for r²SCAN+rVV10, 5% for r²SCAN, 9% for PBEsol, 6% for LDA and 4% for HSE06.", "A doped cell's stress-free phases are searched twice, the second time harder. So a lower form may remain.", "Another quasi-random arrangement of the dopants changed 36 energies between phases by 5% on average, and 27 meV per formula unit at most."], "energy_over_the_wurtzite_phase_meV_per_formula_unit": {"layered hexagonal (held flat)": {"r²SCAN+rVV10": 461.7, "r²SCAN": 468.3, "PBEsol": 433.3, "LDA": 449.9, "HSE06": 462.9, "methods_agree_on_the_sign": "yes"}, "rock salt": {"r²SCAN+rVV10": 842.2, "r²SCAN": 895.8, "PBEsol": 798.7, "LDA": 817.1, "HSE06": 894.7, "methods_agree_on_the_sign": "yes"}, "zinc blende": {"r²SCAN+rVV10": -14.2, "r²SCAN": -13.5, "PBEsol": -15.0, "LDA": -16.6, "HSE06": -9.2, "methods_agree_on_the_sign": "yes"}}, "lowest_of_these": {"r²SCAN+rVV10": "zinc blende", "r²SCAN": "zinc blende", "PBEsol": "zinc blende", "LDA": "zinc blende", "HSE06": "zinc blende"}, "changes": {"from": "GaN, stress-free", "the layered hexagonal (held flat) phase's energy over the wurtzite phase's, in meV per formula unit": {"r²SCAN+rVV10": -28.5, "r²SCAN": -27.1, "PBEsol": -34.8, "LDA": -37.1, "HSE06": -26.8, "methods_agree_on_the_sign": "yes"}, "the rock salt phase's energy over the wurtzite phase's, in meV per formula unit": {"r²SCAN+rVV10": -49.1, "r²SCAN": -51.3, "PBEsol": -61.8, "LDA": -63.5, "HSE06": -60.4, "methods_agree_on_the_sign": "yes"}, "the zinc blende phase's energy over the wurtzite phase's, in meV per formula unit": {"r²SCAN+rVV10": -27.9, "r²SCAN": -27.5, "PBEsol": -26.6, "LDA": -27.4, "HSE06": -28.1, "methods_agree_on_the_sign": "yes"}, "the wurtzite phase's gap, in eV": {"r²SCAN+rVV10": -0.38, "r²SCAN": -0.36, "PBEsol": -0.36, "LDA": -0.38, "HSE06": -0.34, "methods_agree_on_the_sign": "yes"}, "the wurtzite phase's last filled and first empty levels, in eV": {"HSE06": [0.4, 0.06]}}, "phases": {"wurtzite": {"search": "PET-MAD relaxed 51 starts, of which 51 kept this phase, and r²SCAN+rVV10 refined 2.", "r²SCAN+rVV10": {"a_A": 3.162, "c_A": 5.157, "c_over_a": 1.631, "mean_u": 0.3766, "least_and_most_buckling_of_a_column_A": [0.58, 0.72], "volume_per_cation_site_A3": 22.33, "by_element": {"Ga": {"coordination": 3.9, "bond_A": 1.938, "bader_charge_e": 1.67}, "Zn": {"coordination": 4.0, "bond_A": 2.009, "bader_charge_e": 1.12}, "Si": {"coordination": 4.0, "bond_A": 1.783, "bader_charge_e": 3.13}, "N": {"coordination": 3.8, "bond_A": 1.922, "bader_charge_e": -1.75}}}, "r²SCAN": {"a_A": 3.169, "c_A": 5.168}, "PBEsol": {"a_A": 3.168, "c_A": 5.168}, "LDA": {"a_A": 3.138, "c_A": 5.123}, "gap_eV": {"r²SCAN+rVV10": 1.99, "r²SCAN": 2.0, "PBEsol": 1.53, "LDA": 1.75, "HSE06": 2.92}}, "layered hexagonal (held flat)": {"r²SCAN+rVV10": {"a_A": 3.291, "c_A": 4.651, "c_over_a": 1.413, "mean_u": 0.5, "least_and_most_buckling_of_a_column_A": [0.0, 0.0], "volume_per_cation_site_A3": 21.81, "by_element": {"Ga": {"coordination": 3.6, "bond_A": 1.943, "bader_charge_e": 1.7}, "Zn": {"coordination": 3.3, "bond_A": 1.972, "bader_charge_e": 1.14}, "Si": {"coordination": 4.1, "bond_A": 1.828, "bader_charge_e": 3.12}, "N": {"coordination": 3.6, "bond_A": 1.928, "bader_charge_e": -1.77}}}, "r²SCAN": {"a_A": 3.292, "c_A": 4.688}, "PBEsol": {"a_A": 3.297, "c_A": 4.668}, "LDA": {"a_A": 3.268, "c_A": 4.622}, "gap_eV": {"r²SCAN+rVV10": 1.91, "r²SCAN": 1.88, "PBEsol": 1.42, "LDA": 1.68, "HSE06": 2.74}, "last_filled_and_first_empty_levels'_shifts_from_the_wurtzite_phase_eV": {"HSE06": [0.14, -0.04]}}, "rock salt": {"search": "PET-MAD relaxed 51 starts, of which 51 kept this phase, and r²SCAN+rVV10 refined 2.", "r²SCAN+rVV10": {"a_A": 4.195, "volume_per_cation_site_A3": 18.46, "by_element": {"Ga": {"coordination": 5.9, "bond_A": 2.098, "bader_charge_e": 1.76}, "Si": {"coordination": 6.0, "bond_A": 1.951, "bader_charge_e": 3.1}, "Zn": {"coordination": 5.9, "bond_A": 2.176, "bader_charge_e": 1.22}, "N": {"coordination": 5.8, "bond_A": 2.085, "bader_charge_e": -1.83}}}, "r²SCAN": {"a_A": 4.204}, "PBEsol": {"a_A": 4.205}, "LDA": {"a_A": 4.167}, "gap_eV": {"r²SCAN+rVV10": 1.16, "r²SCAN": 1.15, "PBEsol": 0.58, "LDA": 0.6, "HSE06": 1.98}, "last_filled_and_first_empty_levels'_shifts_from_the_wurtzite_phase_eV": {"HSE06": [-0.04, -0.98]}}, "zinc blende": {"search": "PET-MAD relaxed 51 starts, of which 51 kept this phase, and r²SCAN+rVV10 refined 2.", "r²SCAN+rVV10": {"a_A": 4.468, "volume_per_cation_site_A3": 22.29, "by_element": {"Ga": {"coordination": 4.0, "bond_A": 1.94, "bader_charge_e": 1.66}, "Si": {"coordination": 3.9, "bond_A": 1.773, "bader_charge_e": 3.14}, "Zn": {"coordination": 4.0, "bond_A": 2.009, "bader_charge_e": 1.11}, "N": {"coordination": 3.9, "bond_A": 1.923, "bader_charge_e": -1.73}}}, "r²SCAN": {"a_A": 4.477}, "PBEsol": {"a_A": 4.475}, "LDA": {"a_A": 4.435}, "gap_eV": {"r²SCAN+rVV10": 1.73, "r²SCAN": 1.73, "PBEsol": 1.3, "LDA": 1.52, "HSE06": 2.68}, "last_filled_and_first_empty_levels'_shifts_from_the_wurtzite_phase_eV": {"HSE06": [0.11, -0.13]}}}, "r²SCAN+rVV10_structure_of_the_wurtzite_phase": {"cell_A": [[9.487, 0.0, 0.0], [0.0, 10.954, 0.0], [0.0, 0.0, 10.315]], "fractional_positions": {"Ga": "0.9984 0.9989 0.9990; 0.1679 0.2497 0.9975; 0.0004 0.1679 0.2502; 0.1660 0.4156 0.2516; 0.0028 0.9994 0.5017; 0.1703 0.2485 0.5023; 0.9995 0.1674 0.7505; 0.1704 0.4182 0.7448; 0.0000 0.4987 0.9971; 0.1707 0.7492 0.9981; 0.9985 0.6646 0.2521; 0.1689 0.9170 0.2527; 0.0012 0.5012 0.5016; 0.1643 0.7511 0.5025; 0.0010 0.6677 0.7505; 0.1675 0.9161 0.7510; 0.3357 0.9983 0.9972; 0.5010 0.2514 0.9976; 0.3341 0.1658 0.2508; 0.4980 0.4175 0.2512; 0.4958 0.2491 0.5043; 0.3353 0.1646 0.7503; 0.3337 0.5021 0.9973; 0.4985 0.7476 0.9956; 0.5022 0.9193 0.2526; 0.5016 0.7508 0.4991; 0.4993 0.9149 0.7508; 0.8312 0.2517 0.9981; 0.6640 0.1683 0.2515; 0.6636 0.0000 0.5021; 0.8330 0.2481 0.4999; 0.6648 0.1677 0.7509; 0.8318 0.4173 0.7481; 0.6665 0.5001 0.9958; 0.8312 0.7511 0.9979; 0.8296 0.9192 0.2534; 0.6651 0.5007 0.4993; 0.8342 0.7522 0.5011; 0.6660 0.6664 0.7473; 0.8334 0.9172 0.7510", "Zn": "0.3332 0.9997 0.5039; 0.4983 0.4190 0.7482; 0.3349 0.6662 0.7466; 0.6668 0.0007 0.9987", "Si": "0.3351 0.6608 0.2523; 0.3320 0.4991 0.4985; 0.8344 0.4181 0.2518; 0.6680 0.6637 0.2532", "N": "0.9987 0.9988 0.1889; 0.1667 0.2520 0.1873; 0.0012 0.1689 0.4374; 0.1773 0.4238 0.4398; 0.0002 0.0018 0.6892; 0.1665 0.2501 0.6894; 0.9987 0.1679 0.9407; 0.1678 0.4177 0.9369; 0.9876 0.4933 0.1935; 0.1820 0.7392 0.1959; 0.9984 0.6652 0.4371; 0.1620 0.9119 0.4356; 0.9997 0.4996 0.6875; 0.1611 0.7521 0.6862; 0.0005 0.6658 0.9439; 0.1656 0.9155 0.9423; 0.3348 0.9978 0.1872; 0.4997 0.2544 0.1888; 0.3329 0.1723 0.4348; 0.4873 0.4253 0.4400; 0.3329 0.9986 0.6965; 0.4993 0.2464 0.6877; 0.3338 0.1669 0.9403; 0.4992 0.4197 0.9469; 0.3313 0.5105 0.1933; 0.5015 0.7289 0.2001; 0.3334 0.6525 0.4270; 0.5039 0.9117 0.4355; 0.3273 0.4990 0.6636; 0.5067 0.7508 0.6817; 0.3332 0.6652 0.9419; 0.4965 0.9106 0.9395; 0.6670 0.0024 0.1940; 0.8312 0.2670 0.1932; 0.6648 0.1698 0.4388; 0.8339 0.4170 0.4233; 0.6674 0.0005 0.6895; 0.8338 0.2517 0.6863; 0.6673 0.1737 0.9375; 0.8335 0.4188 0.9377; 0.6806 0.5059 0.1999; 0.8181 0.7429 0.1936; 0.6688 0.6650 0.4229; 0.8334 0.9178 0.4404; 0.6731 0.5030 0.6816; 0.8338 0.7496 0.6875; 0.6668 0.6655 0.9385; 0.8387 0.9128 0.9373"}}, "run_times": ["one phase's search with PET-MAD, and its r²SCAN+rVV10 relaxations in our DFT code, 6 runs (96 atoms): 94 to 312 s each on 8 vCPUs (AMD EPYC, Intel Xeon).", "one route's r²SCAN+rVV10 relaxations and elastic bands in our DFT code, with starts and steps from PET-MAD (96 atoms): 1,044 s on 8 vCPUs (Intel Xeon).", "r²SCAN+rVV10 single points in our DFT code, with a search for lower electronic states and Bader charges (96 atoms): 939 s on 8 vCPUs (AMD EPYC).", "the phases, bands and saddle relaxed again in r²SCAN, in our DFT code, with steps from PET-MAD (96 atoms): 474 s on 8 vCPUs (AMD EPYC).", "r²SCAN single points in our DFT code, with a search for lower electronic states (96 atoms): 111 s on 8 vCPUs (AMD EPYC).", "the phases, bands and saddle relaxed again in PBEsol, in our DFT code, with steps from PET-MAD (96 atoms): 402 s on 8 vCPUs (AMD EPYC).", "PBEsol single points in our DFT code, with a search for lower electronic states (96 atoms): 133 s on 8 vCPUs (AMD EPYC).", "the phases, bands and saddle relaxed again in LDA, in our DFT code, with steps from PET-MAD (96 atoms): 473 s on 8 vCPUs (AMD EPYC).", "LDA single points in our DFT code, with a search for lower electronic states (96 atoms): 136 s on 8 vCPUs (AMD EPYC).", "HSE06 single points in our DFT code, with a search for lower electronic states (96 atoms): 1,976 s on 16 vCPUs (Intel Xeon)."]}